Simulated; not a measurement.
{"formula": "ZnS", "space_group": "R3m", "property": "large polarons", "method": {"name": "r²SCAN, by Fröhlich's model and Feynman's solution of it, from the band masses, the Born charges and the vibrations at Γ", "program": "dft", "known_error": "In our tests on six simple semiconductors and halides, the electrons' coupling lay within 20% of the value that follows from measurements in five (listed by Devreese, arXiv:cond-mat/0004497) and was half of it in CuCl (whose measured phonon we took from memory), and holes, edges of d or f bands and compounds of Pb, Bi or Po weren't tested."}, "notes": ["Masses are in electron masses, at the polar phonons' energy from each band edge, and α is the Fröhlich coupling. The model leaves out short-range forces, which can trap a carrier whatever its α.", "The remaining notes are on the crystal's structure and ground state.", "The gap in r²SCAN is typically 20 to 30% too narrow, by our tests."], "values": {"electron_frohlich_coupling": 0.532, "electron_polaron_binding_meV": 23, "electron_polaron_mass_m_e": 0.22, "hole_frohlich_coupling": 1.1, "hole_polaron_binding_meV": 47, "hole_polaron_mass_m_e": 1.2, "mean_longitudinal_polar_phonon_meV": 42}, "structure": {"cell": {"a": 3.807, "c": 46.802}, "sites": [["Zn", "3a", 0, 0, 0], ["Zn", "3a", 0, 0, 0.1334], ["Zn", "3a", 0, 0, 0.2667], ["Zn", "3a", 0, 0, 0.4001], ["Zn", "3a", 0, 0, 0.5335], ["S", "3a", 0, 0, 0.0499], ["S", "3a", 0, 0, 0.1833], ["S", "3a", 0, 0, 0.3166], ["S", "3a", 0, 0, 0.45], ["S", "3a", 0, 0, 0.5834]], "relaxed_in": "r²SCAN", "starting_structure": "a measured one from the Crystallography Open Database"}, "ground_state": {"method": "r²SCAN", "program": "dft", "energy_above_hull_meV_per_atom": 0, "magnetic_order": "none"}, "notes_on_the_results": {"notes": ["ε∞ is 5.40 and ε₀ is 8.44, and 1/ε∞ − 1/ε₀, as a mean over directions, is 0.0666. The longitudinal polar modes that screen most lie at about 42 meV.", "Electrons, at Γ: the conductivity mass is 0.20, and α uses ⟨√m⟩² = 0.20. Summed over the polar modes, α is 0.53, and with a mean phonon of 42 meV the length √(ħ/2mω) is 21.3 Å. The polaron is bound by 22.7 meV, and its mass is 0.22.", "Holes, at Γ: the conductivity mass is 0.96, and α uses ⟨√m⟩² = 0.84, over 2 bands. Summed over the polar modes, α is 1.10, and with a mean phonon of 42 meV the length √(ħ/2mω) is 10.3 Å. The polaron is bound by 47.2 meV, and its mass is 1.2. With the band's anisotropy, the coupling is taken to add to the polaron's mass as α = 1.25 would in a round band. By direction and band, the masses run from about 0.20 to 1.7 or more, so one mass stands for them only roughly."]}, "run_times": {"this_property": ["r²SCAN DFPT Γ-point phonons, permittivity and Born charges with their ground state (10 atoms, 100 k-points, 240-point k-mesh for the field's response in a reduced basis): 8.2 min on 16 vCPUs (Intel Xeon).", "r²SCAN single point with band energies (10 atoms, 64 k-points, bands at 56 k-points): 31 s on 4 vCPUs (AMD EPYC).", "Together these used 2.2 vCPU-hours."]}}